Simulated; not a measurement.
{"formula": "Y2Zr", "space_group": "I4/mmm", "property": "magnetic moments under pressure", "method": {"name": "r²SCAN, from cells of slightly less and more volume with the shape and atoms relaxed, at 0 K", "program": "dft", "known_error": "In our tests of r²SCAN on three strongly magnetic metals, the net moment's fall with pressure was within 12% of the measured one in two of them, but three times too small in YFe₂, and in 29 crystals whose d ln m/d ln V was 1 or more, another meta-GGA found no magnetic order in half, and typically differed by a factor of two in the rest."}, "notes": ["The remaining notes are on the crystal's structure and ground state.", "r²SCAN can give a metal moments that are too large, or that the real one lacks, and can choose the wrong order."], "caution": "The crystal's structure or ground state is in some doubt; see the notes after the results.", "values": {"log_moment_slope_with_log_volume": 4.58, "hydrostatic_bulk_modulus_GPa": 40.5}, "structure": {"cell": {"a": 3.46, "c": 14.943}, "sites": [["Y", "4e", 0, 0, 0.346], ["Zr", "2a", 0, 0, 0]], "relaxed_in": "r²SCAN", "starting_structure": "a calculated one from the Alexandria database"}, "ground_state": {"method": "r²SCAN", "program": "dft", "energy_above_hull_meV_per_atom": 130, "magnetic_order": "antiferromagnetic"}, "notes_on_the_results": {"notes": ["With 2% less and more volume (steps of 0.02 in ln V), and the shape and atoms relaxed, in the same magnetic order, the pressure changes by +0.84 and −0.79 GPa, which is a bulk modulus of 40.5 GPa. Each 1% of volume changes a by 0.38% and c by 0.25%.", "The integral of the spin density's size, which is 0.50 μB per atom, changes by −9.45% when squeezed and by +8.86% when stretched, so d ln m/d ln V is 4.58.", "The remaining notes are on the crystal's structure and ground state.", "Another structure of this formula, one built by analogy with a form of Sc₂Zr, in space group C2/m, lies 35 meV per atom below the crystal."]}, "run_times": {"this_property": ["r²SCAN relaxation in a fixed cell, 8 runs (6 atoms, 480 k-points, spin-polarised): from 9 s (1 step) to 72 s (3 steps) on 16 vCPUs, summing to 3.7 min."]}}